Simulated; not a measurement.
{"formula": "LiBiSeS", "space_group": "R3m", "property": "spin–orbit splittings at the band edges", "method": {"name": "r²SCAN with spin–orbit coupling", "program": "dft", "known_error": "In our tests on 11 semiconductors with no atom heavier than tellurium, r²SCAN's split-off energies were typically 5% under the measured ones (in Carrier and Wei, arXiv:cond-mat/0403409), while its gaps are usually too narrow, and its spin splittings have had only one test against measurement (Sakano et al., arXiv:1205.3005)."}, "notes": ["The bands, and so the gap, were made self-consistent with spin–orbit coupling, with no atom moved.", "Coordinates of k are in the reciprocal axes of the conventional cell.", "The remaining notes are on the crystal's structure and ground state.", "Without spin–orbit coupling, the gap in r²SCAN of a compound of Pb, Bi or Po can be far wider than the real one, as it is in PbTe and Bi₂Te₃.", "With spin–orbit coupling a gap in r²SCAN is usually too narrow, so it needn't be nearer the real one than the gap without."], "values": {"r²SCAN_gap_without_the_coupling_eV": 1.6, "r²SCAN_gap_with_the_coupling_eV": 0.86, "valence_top_at": "near k = (0.03, 0.01, 1.49)", "conduction_bottom_at": "zone-boundary point k = (0, 0, 1.5)", "valence_spin_splitting_meV": 31, "valence_spin_splitting_coefficient_α_eV_Å": 0.29, "conduction_spin_splitting_meV": 0, "conduction_spin_splitting_coefficient_α_eV_Å": 0.08}, "structure": {"cell": {"a": 4.038, "c": 19.473}, "sites": [["Li", "3a", 0, 0, 0], ["Bi", "3a", 0, 0, 0.4891], ["Se", "3a", 0, 0, 0.2453], ["S", "3a", 0, 0, 0.7372]], "relaxed_in": "r²SCAN", "starting_structure": "a calculated one from the Open Quantum Materials Database"}, "ground_state": {"method": "r²SCAN", "program": "dft", "energy_above_hull_meV_per_atom": 10, "magnetic_order": "none"}, "notes_on_the_results": {"notes": ["Without the coupling, the conduction edge at the zone-boundary point k = (0, 0, 1.5) has three levels within 1.18 eV. With it, the second pair of levels there lies 1.74 eV higher than the first, and the third 2.58 eV higher. The closest fit to one threefold level has a split-off energy of 1.90 eV. That doesn't count as a value, since levels so far apart may be unrelated, and fit by chance.", "Without the coupling, the valence edge isn't a threefold level that lies clear of the other bands, so it gets no split-off energy.", "Spins at the valence edge: the band's two branches lie 31 meV apart. The edge lies 0.066 Å⁻¹ from the zone-boundary point k = (0, 0, 1.5), where time reversal makes them meet, and 13 meV higher than the band there. Near that point they part by 2αk, with a linear coefficient α of 0.29 eV Å across [0 0 1] and next to nothing along it. The spins circle round the point at right angles to k, in Rashba's pattern. Their component along any one axis makes up at most 50% of their squared length, with each direction of k weighted by its splitting squared. Rashba's pattern makes up 100% of the spins' squared length, with the same weights.", "Spins at the conduction edge: the band's two branches lie within 1 meV of each other. Near the zone-boundary point k = (0, 0, 1.5) they part by 2αk, with a linear coefficient α of 0.08 eV Å across [0 0 1] and next to nothing along it. The spins circle round the point at right angles to k, in Rashba's pattern. Their component along any one axis makes up at most 50% of their squared length, with each direction of k weighted by its splitting squared. Rashba's pattern makes up 100% of the spins' squared length, with the same weights."]}, "run_times": {"this_property": ["r²SCAN+SOC single point with band energies (4 atoms, 108 k-points, with a search for the band edges over many further k-points): 9 s on 16 vCPUs (Intel Xeon)."]}}